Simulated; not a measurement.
{"formula": "Cu2ZnSiS4", "space_group": "Pmn2_1", "property": "relaxed structure and ground state", "method": {"name": "HSEsol", "program": "dft", "in_general": "The crystal is relaxed with density functional theory in a plane-wave PAW code, using HSEsol, a hybrid of PBEsol with a quarter of exact exchange at short range, with spin. DFT starts from a learned potential's guess (PET-MAD or PET-OMat) where that lies near the starting structure, and from the starting structure too where the guess goes far. A few collinear magnetic orders are tried wherever a moment survives, and the relaxation keeps the starting symmetry unless such an order lowers it. All this is at 0 K, for perfectly ordered crystals, without zero-point energy, spin–orbit coupling, a Hubbard U or long-range dispersion forces. Here r²SCAN relaxes each crystal first and searches its magnetic orders. HSEsol then relaxes it again on a coarser k-mesh, and its energy is corrected to the usual mesh by the change that r²SCAN shows between the two. In HSE06, where we tested it, that leaves an error of about 2 meV per atom in an insulator, and up to 20 in a metal. Where both functionals give a crystal no moments and a gap of over 0.15 eV, and r²SCAN shows that the coarser mesh displaces its structure, that is corrected in the same way.", "caveats": ["HSEsol keeps HSE06's screening length, which HSE06's authors chose partly by its agreement with 13 solids' measured band gaps, and this crystal may have been among them."]}, "values": {"volume_Å3_per_atom": 17.7, "density_g_per_cm3": 4.09, "formation_energy_eV_per_atom": -0.726, "band_gap_eV": 2.68, "least_direct_gap_eV": 2.68, "magnetic_order": "none"}, "structure": {"cell": {"a": 7.28, "b": 6.392, "c": 6.087}, "sites": [["Cu", "4b", 0.2478, 0.1722, 0], ["Zn", "2a", 0, 0.3487, 0.4904], ["Si", "2a", 0, 0.6703, 0.9898], ["S", "2a", 0, 0.3571, 0.8734], ["S", "2a", 0, 0.6798, 0.3399], ["S", "4b", 0.2368, 0.8333, 0.8726]], "relaxed_in": "HSEsol", "starting_structure": "a measured one from the Crystallography Open Database", "before_relaxation": {"space_group": "Pmn2_1", "cell": {"a": 7.437, "b": 6.4, "c": 6.139}, "sites": [["Cu", "4b", 0.2474, 0.1743, 0], ["Zn", "2a", 0, 0.3475, 0.496], ["Si", "2a", 0, 0.6743, 0.9921], ["S", "2a", 0, 0.3611, 0.874], ["S", "2a", 0, 0.6784, 0.3411], ["S", "4b", 0.2373, 0.8276, 0.8783]]}}, "measured": ["Measured at an unlisted temperature: a = 7.437 Å, b = 6.400 Å and c = 6.139 Å (Rosmus and Aitken, Acta Crystallographica E, 2011; COD 2229829). The relaxed volume is 3.1% smaller. In the measured cell, the relaxed fractional coordinates put every atom within 0.05 Å of its measured place."], "notes_on_the_results": {"notes": ["Relaxed Cu₂ZnSiS₄: space group Pmn2_1, 16 atoms in the primitive cell, 17.70 Å³ per atom, 4.09 g/cm³", "Neighbours: Cu has 4 S at 2.27 to 2.30 Å [CuS₄ tetrahedron, angles 106 to 113°]. Zn has 4 S (1 at 2.31, 1 at 2.33 and 2 at 2.35 Å) [ZnS₄ tetrahedron]. Si has 4 S (1 at 2.12, 1 at 2.13 and 2 at 2.14 Å) [SiS₄ tetrahedron]. S1 has 1 Si at 2.12 Å, 2 Cu at 2.29 Å and 1 Zn at 2.33 Å. S2 has 1 Si at 2.13 Å, 2 Cu at 2.28 Å and 1 Zn at 2.31 Å. S3 has 1 Si at 2.14 Å, 2 Cu at 2.27 and 2.30 Å and 1 Zn at 2.35 Å. The shortest Cu–Zn distance is 3.57 Å, Cu–Cu 3.61 Å, Zn–Si 3.64 Å and Cu–Si 3.64 Å.", "Formation energy: −0.726 eV per atom, from fcc Cu (space group Fm-3m), hcp Zn (space group P6_3/mmc), Si (space group Fd-3m) and orthorhombic S₈ (space group Fddd).", "Magnetism: no moments.", "r²SCAN had relaxed the crystal to 17.91 Å³ per atom.", "Band gap (HSEsol): 2.68 eV, direct, at Γ. On this structure r²SCAN's gap is 1.88 eV, and direct."]}, "run_times": {"this_calculation": ["r²SCAN single point, 4 runs (16 atoms): from 8 s (3×3×3 k-mesh) to 30 s (36 k-points, spin-polarised) on 4 vCPUs (AMD EPYC), summing to 77 s.", "r²SCAN relaxation (16 atoms, 36 k-points, 4 steps): 11 s on 4 vCPUs (AMD EPYC).", "HSEsol relaxation (16 atoms, 3×3×3 k-mesh, 4 steps): 2.2 min on 16 vCPUs (AMD EPYC).", "r²SCAN single point with band energies (16 atoms, 36 k-points, bands at 72 k-points): 11 s on 16 vCPUs (AMD EPYC).", "r²SCAN single point with band energies (16 atoms, 36 k-points, bands at 4 k-points): 9 s on 4 vCPUs (AMD EPYC).", "HSEsol single point with band energies (16 atoms, 36 k-points, bands at 1 k-point): 85 s on 16 vCPUs (AMD EPYC).", "Together these used 68 vCPU-minutes."]}}